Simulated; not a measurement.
{"formula": "MnV2O6", "space_group": "C2/c", "property": "surface energy and band edges", "of": {"face": "(0 1 0)", "termination": "2 O, with MnV2 at 1.56 Å beneath it as cut"}, "method": {"name": "r²SCAN+U (U = 1.7 eV on Mn and 1 eV on V) on a slab, with HSE06 for the band edges that are marked so", "program": "dft", "known_error": "Magnets with a gap are untested, and on ten faces of other crystals ionisation energies were on average 0.8 eV too low in r²SCAN and 0.4 eV off in HSE06, and up to 1.7 and 1.1 too low. No slab in those tests had a U."}, "notes": ["The slab was started in the crystal's magnetic order, and no other was tried at the face.", "The moments are sizes, for each element's outermost atoms, however deep those lie. Each is within a sphere whose radius is about 0.4 of its atom's shortest bond, so a change in that bond at the face changes the value by that alone.", "The cut isn't flat, but goes round some atoms.", "The cut breaks 7.2 Mn–O (2.09 Å) bonds per nm², for the two new faces together.", "With a U, the d or f electrons at a face may have several states, and no other was sought.", "The slab is bare and stoichiometric. A learned potential (PET-OMat) chose its cut and starting positions, from which r²SCAN+U relaxed it, with its middle held. A reconstruction may have been missed.", "The remaining notes are on the crystal's structure and ground state.", "In our tests on oxides of divalent Mn or Ni, the gap in r²SCAN with a U was mostly too narrow, by up to 1.8 eV.", "r²SCAN+U can choose the wrong magnetic order, or give one to a crystal that really has none."], "structure": {"cell": {"a": 10.136, "b": 9.138, "c": 5.835, "beta": 110.81}, "sites": [["Mn", "4e", 0, 0.0896, 0.25], ["V", "8f", 0.2016, 0.4116, 0.244], ["O", "8f", 0.1206, 0.0765, 0.641], ["O", "8f", 0.1393, 0.4952, 0.9514], ["O", "8f", 0.1487, 0.24, 0.2211]], "relaxed_in": "r²SCAN+U (U = 1.7 eV on Mn and 1 eV on V)", "starting_structure": "a calculated one from the Materials Project", "slab": {"atoms": 90, "thickness_A": 22.8, "surface_cell": {"a": 5.84, "b": 9.73, "gamma": 103.3}}}, "values": {"surface_energy_J_per_m2": 0.53, "ionisation_energy_eV": 7.39, "electron_affinity_eV": 5.62, "ionisation_energy_hse06_eV": 7.92, "electron_affinity_hse06_eV": 5.27, "gap_at_face_eV": 1.76, "tensile_surface_stress_averaged_over_directions_N_per_m": -0.7, "outer_atoms_move_out_from_slab_middle_A": {"O": 0.04}, "moment_within_spheres_of_topmost_atoms_μB": {"Mn": 4.01}, "their_moment_within_spheres_in_the_crystal_μB": {"Mn": 4.11}}, "ground_state": {"method": "r²SCAN+U", "program": "dft", "energy_above_hull_meV_per_atom": 0, "magnetic_order": "ferromagnetic"}, "run_times": {"this_property": ["The learned potential PET-OMat, first guess at the structure, which DFT may not use (18 atoms): 14 s on 4 vCPUs (AMD EPYC).", "The learned potential PET-OMat, screening and relaxations of candidate slabs, 3 runs (at most 96 atoms): from 93 s (1 face) to 7.5 min (14 faces) on 16 vCPUs (AMD EPYC), summing to 11 min.", "r²SCAN+U relaxation in a fixed cell, 6 runs (spin-polarised, cell with vacuum): from 31 s (54 atoms, 9 k-points, 6 steps) to 1.8 min (90 atoms, 6 k-points, 6 steps) on 16 vCPUs, summing to 7.0 min.", "r²SCAN+U single point, 11 runs (spin-polarised): from 11 s (18 atoms, 72 k-points) to 1.8 min (54 atoms, 12 k-points, cell with vacuum) on 16 vCPUs, summing to 8.2 min.", "r²SCAN+U single point (18 atoms, 48 k-points, spin-polarised): 38 s on 4 vCPUs (Intel Xeon).", "r²SCAN+U single point with band energies, 3 runs (12 k-points, spin-polarised, cell with vacuum): from 1.8 min (54 atoms, bands at 29 k-points) to 4.5 min (90 atoms, bands at 22 k-points) on 16 vCPUs (Intel Xeon), summing to 11 min.", "r²SCAN+U single point with band energies (18 atoms, 36 k-points, bands at 1 k-point, spin-polarised): 19 s on 4 vCPUs (Intel Xeon).", "HSE06 single point with band energies (18 atoms, 36 k-points, bands at 5 k-points, spin-polarised): 50 s on 16 vCPUs (Intel Xeon).", "HSE06 single point, 3 runs (6 k-points, spin-polarised, cell with vacuum): from 2.6 min to 6.0 min (both of those: 54 atoms) on 16 vCPUs, summing to 12 min.", "Together these used 13 vCPU-hours.", "These runs were for 3 cuts of its faces together."]}}